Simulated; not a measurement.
{"formula": "BaCo2B2", "space_group": "I4/mmm", "property": "orbital make-up of the electronic states", "method": {"name": "r²SCAN, with Löwdin's projections of the states", "program": "our DFT code", "known_error": "In our tests on 61 crystals, our DFT code and VASP agreed within 0.05 eV on a centre and 1 point on a share nine times in ten, but another choice of orbitals often changes a share by 10 to 60% of itself, and typically moves a centre by 0.1 eV, or by 0.3 for an early metal's d and 0.7 for a metal's p."}, "notes": ["Our DFT code projects the states on free atoms' orbitals, made orthogonal by Löwdin's method, and our own script averages over energy, so counts and shares are approximate.", "A shell's centre is the mean energy of the middle 80% of its filled states, over all its element's atoms, and its marks are the means around their 10% and 90% points. Its count includes its share of the bonds, so a formally empty shell has one too.", "Energies are from the Fermi level, and states are counted down to −12 eV, or −17 for Ba 5p and B 2p. A shell may have gaps between its marks, so its centre is a mean and needn't be a level. Weight in a distant band can pull a mark far out, and the centre too.", "Densities of states are of both spins, and are converged to about 5%, except beside narrow peaks and in dips. Those at the Fermi level are averaged over about 0.1 eV, so beside a steep edge they take in its tail.", "The rest of the states lies in shells that aren't named, such as most elements' outer s, or in no orbital, as between the atoms. Most metals' empty p shells aren't projected on, so their neighbours' counts and shares take in part of that weight.", "The empty d shell of Ba is projected on for the shares, and not for the counts.", "The d shell of Ba is wide enough to take in part of the neighbours' states, so its weight at the Fermi level can be too high.", "These states are calculated without spin–orbit coupling, which would split Ba 5p.", "The remaining notes are on the crystal's structure and ground state.", "r²SCAN puts the magnetic metals Cr, Fe and Co too low in energy beside many of their compounds, so one that has been made can seem unstable, most of all where that element is among its competing phases."], "structure": {"cell": {"a": 3.624, "c": 11.366}, "sites": [["Ba", "2a", 0, 0, 0], ["Co", "4d", 0, 0.5, 0.25], ["B", "4e", 0, 0, 0.3138]], "relaxed_in": "r²SCAN", "starting_structure": "a calculated one from the Alexandria database"}, "values": {"filled_shells": {"Ba 5p": {"electrons_per_atom": 5.9, "centre_eV": -13.63, "lower_mark_eV": -14.4, "upper_mark_eV": -12.5}, "Co 3d": {"electrons_per_atom": 7.9, "centre_eV": -2.22, "lower_mark_eV": -4.4, "upper_mark_eV": -0.7}, "B 2p": {"electrons_per_atom": 2.7, "centre_eV": -3.19, "lower_mark_eV": -5.9, "upper_mark_eV": -1.5}}, "states_at_the_fermi_level_per_eV_per_atom": 0.34, "mean_states_per_eV_per_atom_in_ranges_from_the_fermi_level": {"−1.5 to 0 eV": 0.92, "−0.3 to 0 eV": 0.39, "0 to 0.3 eV": 0.28, "0 to 1.5 eV": 0.48}, "shares_at_the_fermi_level_percent": {"Co 3d": 52, "Ba 5d": 22, "B 2p": 20, "the rest": 6}, "states_at_the_fermi_level_per_eV_per_atom_of_its_element": {"Ba 5d": 0.37, "Co 3d": 0.44, "B 2p": 0.16}}, "ground_state": {"method": "r²SCAN", "program": "our DFT code", "energy_above_hull_meV_per_atom": 12, "magnetic_order": "none"}, "notes_on_the_results": {"notes": ["Within 1.5 eV of the Fermi level the density of states, per eV and atom and averaged over about 0.1 eV, is highest (1.46) at −1.40 eV. It stays above half of that from −1.68 to −0.48 eV, which reaches beyond those 1.5 eV. Within 1.5 eV of the Fermi level it is lowest (0.27) at +0.15 eV."]}, "run_times": {"this_property": ["Our DFT code, r²SCAN single point with density of states, 2 runs (5 atoms, 10×10×10 k-mesh, 19×19×19 k-mesh for the density of states): 26 to 27 s each on 4 vCPUs (AMD EPYC).", "Of these, the runs added for the analysis of the shells (methods run: r²SCAN) used 1.7 vCPU-minutes.", "Of these, the runs added for the analysis of the Fermi level (methods run: r²SCAN) used 1.8 vCPU-minutes.", "A calculation may also rest on runs that weren't added for it."]}}